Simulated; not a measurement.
{"formula": "LaBi3Te6", "space_group": "P2_1/m", "property": "self-trapping of a carrier as a small polaron", "of": {"carrier": "electron"}, "method": {"name": "r²SCAN+rVV10 supercell at one k-point, searched from several distortions in PBEsol, with the carrier's self-interaction avoided by taking its energy from an orbital of the distorted, neutral cell and its forces from a run with a twentieth of it", "program": "VASP 6.6.1, with our DFT code for the permittivities", "known_error": "In 34 cases in oxides and halides, of which only three were free holes, it agreed with measurement on whether a carrier traps itself."}, "notes": ["A starting distortion around a single atom was calculated for Bi, and for no other element.", "Only a few of the crystal's bonds and sites were distorted, so a trap elsewhere isn't ruled out.", "The values leave out spin–orbit coupling.", "The remaining notes are on the crystal's structure and ground state.", "The ground state's band edges weren't searched for again with spin–orbit coupling, so its gap with that may be too wide. The ground state's two gaps alone don't show whether spin–orbit coupling has inverted the bands.", "Without spin–orbit coupling, the gap in r²SCAN+rVV10 of a compound of Pb, Bi or Po can be far wider than the real one, as it is in PbTe and Bi₂Te₃.", "With spin–orbit coupling a gap in r²SCAN+rVV10 is usually too narrow, unless the bands are inverted, so it needn't be nearer the real one than the gap without."], "structure": {"cell": {"a": 13.141, "b": 4.403, "c": 13.132, "beta": 110.34}, "sites": [["La", "2e", 0.1959, 0.25, 0.0437], ["Bi", "2e", 0.3423, 0.25, 0.4501], ["Bi", "2e", 0.6028, 0.25, 0.1483], ["Bi", "2e", 0.9598, 0.25, 0.6953], ["Te", "2e", 0.1217, 0.25, 0.4759], ["Te", "2e", 0.2342, 0.25, 0.8005], ["Te", "2e", 0.5626, 0.25, 0.3862], ["Te", "2e", 0.6011, 0.25, 0.9201], ["Te", "2e", 0.7577, 0.25, 0.7478], ["Te", "2e", 0.9721, 0.25, 0.1081]], "relaxed_in": "r²SCAN+rVV10", "starting_structure": "a calculated one from the Alexandria database"}, "values": {"trapping_energy_eV": 0.0}, "ground_state": {"method": "r²SCAN+rVV10", "program": "our DFT code", "energy_above_hull_meV_per_atom": 27, "magnetic_order": "none"}, "notes_on_the_results": {"notes": ["The supercell has 60 atoms, and its images lie 13.1 Å apart. In that cell, at one mean-value k-point, away from Γ, VASP relaxed five starting distortions with PBEsol, in which none bound the electron, and then the likeliest of them with r²SCAN+rVV10. In r²SCAN+rVV10, at that k-point, the undistorted cell's lowest empty orbital is 67% on Bi, 25% on Te and 8% on La, counting only what lies within spheres about the atoms, which would miss much of it if it is s-like.", "No self-trapped electron was found. From the likeliest starting structure it spread too far to count as localised in both functionals, even when the forces that it exerts on the atoms were artificially increased. So the trapping energy is given as 0. A large polaron, wider than the cell, isn't ruled out."]}, "run_times": {"this_property": ["Our DFT code, r²SCAN single point (20 atoms, 18 k-points): 17 s on 4 vCPUs (AMD EPYC).", "Our DFT code, r²SCAN single point (20 atoms, 56 k-points): 16 s on 16 vCPUs (AMD EPYC).", "Our DFT code, r²SCAN single point with band energies, 3 runs (20 atoms, 18 k-points): from 23 s (bands at 37 k-points) to 28 s (bands at 45 k-points) on 16 vCPUs (AMD EPYC), summing to 77 s.", "Our DFT code, r²SCAN DFPT Γ-point phonons, permittivity and Born charges with their ground state (20 atoms, 36 k-points, 256-point k-mesh for the field's response in a reduced basis): 54 min on 16 vCPUs (AMD EPYC).", "Our DFT code, r²SCAN DFPT permittivity and Born charges with their ground state (20 atoms, 140 k-points, further k-points of its own for the field's response): 6.6 min on 16 vCPUs (AMD EPYC)."]}}